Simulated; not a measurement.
{"formula": "Fr2LiTaTe4", "space_group": "Fddd", "property": "electric field gradients and quadrupole couplings", "method": {"name": "r²SCAN+rVV10", "program": "dft", "known_error": "In our tests on 74 crystals, 83 quadrupole couplings of various elements lay typically 10% from the measured ones, and within 25% four times in five, though small ones can be far off."}, "notes": ["The gradients are for atoms at rest. Vzz is the tensor's principal value of largest size. A coupling is the size of eQVzz/h, for the isotope's tabulated quadrupole moment Q (Stone, IAEA, INDC(NDS)-0833, 2021).", "Spin–orbit coupling is left out, which can move the gradients at and beside Ta and Te. In our tests it moved some heavy elements' by next to nothing, and Bi's in Bi₂Se₃ by over half.", "We haven't compared a gradient at Fr with measurement, so the known error doesn't cover it.", "The remaining notes are on the crystal's structure and ground state.", "Nearly all the compounds of Fr from which the hull is built are copies of like elements' compounds, so a missing competing phase is likelier than usual.", "The gap in r²SCAN+rVV10 is typically 20 to 30% too narrow, by our tests."], "caution": "Some of these results are doubtful; see the notes after them.", "values": {"sites": {"Fr": {"Vzz_1e21_V_per_m2": 12.0, "asymmetry": 0.98}, "Li": {"Vzz_1e21_V_per_m2": -0.055, "asymmetry": 0.2, "Vzz_axis": "along a", "isotope": "7Li", "quadrupole_coupling_size_MHz": 0.053, "highest_NQR_line_MHz": 0.027}, "Ta": {"Vzz_1e21_V_per_m2": -3.57, "asymmetry": 0.37, "isotope": "181Ta", "quadrupole_coupling_size_MHz": 274, "highest_NQR_line_MHz": 57.8}, "Te": {"Vzz_1e21_V_per_m2": 1.59, "asymmetry": 0.34}}}, "structure": {"origin_choice": 2, "cell": {"a": 6.576, "b": 14.961, "c": 27.268}, "sites": [["Fr", "16g", 0.125, 0.125, 0.3026], ["Li", "8a", 0.125, 0.125, 0.125], ["Ta", "8b", 0.125, 0.125, 0.625], ["Te", "32h", 0.1078, 0.2751, 0.8202]], "relaxed_in": "r²SCAN+rVV10", "starting_structure": "a guess, made by putting other elements into another crystal's structure, with its cell estimated from like compounds, by learned potentials and a fit to DFT's volumes"}, "ground_state": {"method": "r²SCAN+rVV10", "program": "dft", "energy_above_hull_meV_per_atom": 0, "magnetic_order": "none"}, "notes_on_the_results": {"notes": ["Where the asymmetry is near 1, Vzz's sign and axis say little."]}, "run_times": {"this_property": ["r²SCAN+rVV10 single point with electric field gradients (16 atoms, 81 k-points): 20 s on 16 vCPUs (Intel Xeon)."]}}